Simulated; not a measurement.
{"formula": "LaAu10Zn2", "space_group": "Fmmm", "property": "orbital make-up of the electronic states", "method": {"name": "r²SCAN, with Löwdin's projections of the states", "program": "our DFT code", "known_error": "In our tests on 61 crystals, our DFT code and VASP agreed within 0.05 eV on a centre and 1 point on a share nine times in ten, but another choice of orbitals often changes a share by 10 to 60% of itself, and typically moves a centre by 0.1 eV, or by 0.3 for an early metal's d and 0.7 for a metal's p."}, "notes": ["Our DFT code projects the states on free atoms' orbitals, made orthogonal by Löwdin's method, and our own script averages over energy, so counts and shares are approximate.", "A shell's centre is the mean energy of the middle 80% of its filled states, over all its element's atoms, and its marks are the means around their 10% and 90% points. Its count includes its share of the bonds, so a formally empty shell has one too.", "In our tests against measurement (in arXiv:1505.05245 and arXiv:2007.11150), r²SCAN put the d states of Zn and Cd 1.6 to 3.2 eV too high.", "Energies are from the Fermi level, and states are counted down to −12 eV, or −17 for La 5d and Zn 3d. A shell may have gaps between its marks, so its centre is a mean and needn't be a level. Weight in a distant band can pull a mark far out, and the centre too.", "Densities of states are of both spins, and are converged to about 5%, except beside narrow peaks and in dips. Those at the Fermi level are averaged over about 0.1 eV, so beside a steep edge they take in its tail.", "The d shell of La is wide enough to take in part of the neighbours' states, so its weight in the filled states and at the Fermi level can be too high.", "The f shell of La is empty in the free atom, so its count is mixed in from other states, and its weight in the filled states and at the Fermi level depends much on the projection.", "These states are calculated without spin–orbit coupling, which would split Au 5d."], "caution": "Some of these results are doubtful; see the notes after them.", "structure": {"cell": {"a": 5.489, "b": 13.005, "c": 13.58}, "sites": [["La", "4a", 0, 0, 0], ["Au", "8e", 0.25, 0.25, 0], ["Au", "16m", 0, 0.1068, 0.3857], ["Au", "16m", 0, 0.1639, 0.1754], ["Zn", "8d", 0.25, 0, 0.25]], "relaxed_in": "r²SCAN", "starting_structure": "a calculated one from the Alexandria database"}, "values": {"filled_shells": {"La 5d": {"electrons_per_atom": 2.1, "centre_eV": -3.5, "lower_mark_eV": -6.9, "upper_mark_eV": -0.5}, "La 4f": {"electrons_per_atom": 0.2, "centre_eV": -2.53, "lower_mark_eV": -5.7, "upper_mark_eV": -0.2}, "Au 5d": {"electrons_per_atom": 9.7, "centre_eV": -4.57, "lower_mark_eV": -6.4, "upper_mark_eV": -2.8}, "Zn 3d": {"electrons_per_atom": 10.0, "centre_eV": -7.8, "lower_mark_eV": -8.2, "upper_mark_eV": -6.7}}, "states_at_the_fermi_level_per_eV_per_atom": 0.28, "mean_states_per_eV_per_atom_in_ranges_from_the_fermi_level": {"−1.5 to 0 eV": 0.29, "−0.3 to 0 eV": 0.27, "0 to 0.3 eV": 0.29, "0 to 1.5 eV": 0.41}, "shares_at_the_fermi_level_percent": {"Au 5d": 19, "La 5d": 14, "La 4f": 3, "the rest": 64}, "states_at_the_fermi_level_per_eV_per_atom_of_its_element": {"La 5d": 0.51, "La 4f": 0.1, "Au 5d": 0.068, "Zn 3d": 0.008}}, "ground_state": {"method": "r²SCAN", "program": "our DFT code", "energy_above_hull_meV_per_atom": 21, "magnetic_order": "none"}, "notes_on_the_results": {"notes": ["Within 1.5 eV of the Fermi level the density of states, per eV and atom and averaged over about 0.1 eV, is highest (0.60) at the upper end of that range. Within 1.5 eV of the Fermi level it is lowest (0.25) at −0.95 eV.", "The rest of the states lies in shells that aren't named, such as most elements' outer s, or in no orbital, as between the atoms. At the Fermi level it is so large that the named shells are a poor description. Most metals' empty p shells aren't projected on, so their neighbours' counts and shares take in part of that weight."]}, "run_times": {"this_property": ["Our DFT code, r²SCAN single point with density of states (13 atoms, 8×8×8 k-mesh, 14×14×14 k-mesh for the density of states): 98 s on 16 vCPUs (AMD EPYC)."]}}